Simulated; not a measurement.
{"what": "One Xe atom of 25 eV hits bare W(110), along the normal, as an ion from a plasma would", "aimed_at": "point 1 of an evenly scattered sequence", "series": "Other records change one of the energy, the projectile, the angle, the aim and the surface.", "method": "Born–Oppenheimer dynamics on r²SCAN forces from plane-wave PAW DFT in VASP, at a cutoff of 400 eV, with the PAW files W_sv_GW and Xe_GW, the Γ point, Gaussian smearing of 0.2 eV and no dipole correction. Our script moved the atoms by velocity Verlet, with a varying time step. The slab was relaxed in r²SCAN, to forces of 0.03 eV/Å, and starts at rest, with no thermal or zero-point motion. The Xe arrives as a neutral atom with 25 eV far from the surface, and stands for an ion that has been neutralised on its way in. The atoms at the slab's back are on weak springs, with friction and a mass of at least 16 daltons, so that they take up the shock as a deep solid would. Atoms over 5.4 Å to the side of the first contact have a weaker friction, which takes up what would have spread sideways, unless the projectile has touched them or they're off their sites. Spin-polarised states are tried as atoms come loose, but only for H and for those with two or more unpaired electrons when free, and not always for fast ones, which can be taken out from 1 Å beyond a bond's length. If a trial's state is lower, and the atom or group that gains the moment is loose, that gets the difference back as motion, having been pulled back by too high a state. Otherwise the difference is lost. Whatever comes clear of the slab is taken out of the cell, and its energy is corrected for the rest of its way by calculating it and the slab apart. The run ends 60 fs after the last atom had 1 eV or was on its way out, or at a limit of time or steps. It goes on for up to 510 fs after the hardest collision while a halogen, or a projectile heavier than He, is driven in and most of the energy is potential, since it may then rebound. If a bond has changed, an atom other than H is over 2 Å from its place, or the slab has gained or lost an atom, it's then relaxed with its back held, which is a sudden quench.", "surface": "The slab was cut from the bulk crystal, with 5 atomic layers. The lowest 2 are held at the bulk's places. For this impact it was repeated sideways, to 2.17 times the area. The cell is W₁₃₀, over 184 Å², and 8.9 Å thick. Here only 26 atoms count as its back, and the rest are free.", "known_errors": "This is one trajectory, and no yield or mean. The first collision changes smoothly with the aim and the energy, but what leaves and what damage stays can change wholly with a shift of a few tenths of an Å, as a real surface's vibrations would bring. The surface is undamaged, where one under a plasma is soon disordered. The electrons stay in their ground state, so an ion's neutralisation energy and any heating of the electrons are left out. The usual cells' sizes and frictions were tested with the learned potential NEP89 and a ZBL repulsion, on 780 impacts of Ar at 25 to 75 eV on 13 surfaces, against cells of about 800 to 1,500 atoms, which for the amorphous ones were wider but no deeper. The projectile's fate was the same in 97%, and the energy that it kept differed by a mean 0.4% of the impact's. Where either cell lost an atom off its top, both lost as many in about 70%. The counts of broken bonds differed by 28% of their mean. In r²SCAN this method passed our check against measured scattering and trapping of noble gases on Pt and W, which doesn't test damage or sputtering. For Xe of 4 to 14 eV on Pt(111), the 89 of 96 trajectories that left at the measured angles lost a mean 47% of their energy, against 53% measured at 800 K (Rettner, Barker and Bethune, Phys. Rev. Lett. 67, 2183 (1991), read off a later replot). Their mean error was 11% of the loss, and 34% of its larger changes, of which 94% had the right sign. That met the mark that we had set beforehand. Of He atoms of 8, 15 and 25 eV on W(100), in a narrower cell of 64 atoms with the c(2×2) reconstruction, 0 of 32, 4 of 32, 9 of 32 weren't reflected, which a thin slab and a short run overstate, against 1%, 6%, 20% measured (van Gorkum and Kornelsen, Radiat. Eff. 52, 25 (1980)). That met the mark that we had set beforehand.", "depths": "Depths count down from the host's top, which is the highest atom of its own elements in the slab at rest, outside any loose molecule, and are negative above that. Bonds are judged by distance.", "first_atoms_near_the_line_of_flight_in_r²SCAN": [{"atom": "W", "depth_Å": 0.0, "off_the_line_by_Å": 0.87, "bonded_to": "10 W", "its_shortest_bond_Å": 2.67, "Bader_charge_e": -0.06}, {"atom": "W", "depth_Å": 2.15, "off_the_line_by_Å": 0.84, "bonded_to": "14 W", "its_shortest_bond_Å": 2.67, "Bader_charge_e": 0.05}, {"atom": "W", "depth_Å": 4.4, "off_the_line_by_Å": 0.87, "bonded_to": "14 W", "its_shortest_bond_Å": 2.74, "Bader_charge_e": 0.01}, {"atom": "W", "depth_Å": 6.64, "off_the_line_by_Å": 0.84, "bonded_to": "14 W", "its_shortest_bond_Å": 2.67, "Bader_charge_e": 0.05}], "outcome_in_r²SCAN": "The Xe is reflected, and keeps 5.15 eV (20.6% of its energy). Nothing else leaves within 430 fs. No bond is left broken or new.", "the_trajectory_in_r²SCAN": {"fs": 430, "steps": 97, "the_projectile's_greatest_depth_Å": -1.29, "its_closest_approaches_Å": {"W": 1.88}, "what_came_clear": [{"what": "Xe", "through": "the top", "clear_after_fs": 232, "kinetic_energy_far_away_eV": 5.15, "degrees_from_the_normal": 26, "turned_by_degrees": 154, "cost_of_the_rest_of_its_way_when_taken_out_eV": 0.04}], "greatest_kinetic_energy_of_one_of_the_slab's_atoms_eV": {"W": {"in_the_trajectory": 11.92, "from_a_head-on_collision_of_two_free_atoms": 24.3}}, "where_the_energy_is_at_the_end_eV": {"the_motion_of_all_that_left": 5.15, "the_motion_of_all_that_stayed": 3.58, "potential_energy": 6.2, "taken_up_by_friction": 10.11, "lost_by_the_total's_error": -0.04}, "some_steps": {"columns": ["fs", "the projectile's depth, Å", "its kinetic energy, eV", "its nearest atom, Å", "the slab's kinetic energy, eV", "the potential energy, eV"], "rows": [[1.3, -4.57, 25.05, "W 4.65", 0.0, -0.05], [11.6, -3.95, 25.06, "W 4.04", 0.0, -0.07], [22.3, -3.3, 24.99, "W 3.41", 0.0, 0.01], [33.0, -2.65, 24.45, "W 2.79", 0.0, 0.55], [44.1, -2.0, 20.56, "W 2.19", 0.09, 4.32], [54.8, -1.51, 8.27, "W 1.88", 3.48, 13.38], [60.8, -1.37, 4.68, "W 1.96", 9.03, 11.27], [89.0, -1.39, 3.31, "W 2.34", 9.29, 12.48], [137.9, -2.43, 5.12, "W 3.17", 7.76, 12.04], [161.4, -3.01, 5.23, "W 3.62", 5.19, 13.68], [184.9, -3.59, 5.24, "W 4.06", 4.26, 12.9], [231.8, -4.76, 5.19, "W 5.06", 6.23, 8.57], [273.8, null, null, null, 7.99, 5.22], [399.8, null, null, null, 4.02, 6.08]]}}, "the_hardest_collision": {"about": "The step with the greatest force on the projectile, before anything had left. Its potential energy counts from the slab at rest and the projectile far away, and is a single point in each method on r²SCAN's structures. ", "fs": 54.8, "depth_Å": -1.51, "nearest_atom": "W", "distance_Å": 1.88, "r²SCAN_force_eV_per_Å": 45.6, "the_projectile's_kinetic_energy_eV": 8.27, "potential_energy_eV": {"r²SCAN": 13.38, "r²SCAN+rVV10": 13.02, "PBEsol": 12.32, "RPBE": 14.13}, "the_methods'_spread": "1.81 eV, which is 7% of the impact's energy"}, "starting_structure": {"about": "36 atoms at and beneath the first contact, relaxed in r²SCAN. All places are in Cartesian Å, with x and y from the aim, and z from the host's top. The line of flight crosses x = y = 0 at z = 2.00.", "cell": [[8.579, -10.784, 0.0], [13.821, 4.044, 0.0], [0.0, 0.0, 22.9]], "atoms": ["W -0.59 -0.64 0.00", "W -0.11 2.05 0.00", "W 2.27 0.71 0.00", "W 1.80 -1.99 0.00", "W -2.97 0.70 0.00", "W -1.06 -3.34 0.00", "W -3.45 -1.99 0.00", "W -2.49 3.40 0.00", "W 2.75 3.40 0.00", "W 4.66 -0.64 0.00", "W 0.37 4.75 0.00", "W 1.32 -4.69 0.00", "W 4.18 -3.34 0.00", "W 5.13 2.05 0.00", "W -5.35 2.05 0.00", "W -5.83 -0.64 0.00", "W 0.84 0.03 -2.15", "W -1.54 1.38 -2.15", "W -2.02 -1.32 -2.15", "W 0.37 -2.67 -2.15", "W 1.32 2.73 -2.15", "W 3.23 -1.32 -2.15", "W 3.70 1.38 -2.15", "W -1.06 4.07 -2.15", "W -4.40 0.03 -2.15", "W -2.49 -4.01 -2.15", "W -3.92 2.73 -2.15", "W 2.75 -4.01 -2.15", "W -0.11 -5.36 -2.15", "W -0.59 -0.64 -4.40", "W -0.11 2.05 -4.40", "W 2.27 0.70 -4.40", "W 1.80 -1.99 -4.40", "W -2.97 0.70 -4.40", "W -1.06 -3.34 -4.40", "W -3.45 -1.99 -4.40"]}, "run_times": ["r²SCAN relaxation in VASP, 2 runs (130 atoms): 6,508 to 8,967 s each on 32 vCPUs (AMD EPYC).", "single points of a free atom or molecule in VASP, in several spin states (r²SCAN) (1 atoms): 139 s on 16 vCPUs (AMD EPYC).", "a leg of a r²SCAN trajectory in VASP, 2 runs (131 atoms): 6,164 to 12,182 s each on 32 vCPUs (AMD EPYC, Intel Xeon).", "single points in VASP (r²SCAN, r²SCAN+rVV10, PBEsol, RPBE), 2 runs (130 to 131 atoms): 1,365 to 1,585 s each on 32 vCPUs (AMD EPYC, Intel Xeon).", "single points of a free atom or molecule in VASP, in several spin states (r²SCAN, r²SCAN+rVV10, PBEsol, RPBE) (1 atoms): 111 s on 16 vCPUs (AMD EPYC).", "r²SCAN single point in VASP, with Bader's charges by critic2 (130 atoms): 938 s on 32 vCPUs (AMD EPYC)."]}